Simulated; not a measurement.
{"formula": "AmS2Cl2", "space_group": "C2/m", "property": "refractive index and optical absorption", "method": {"name": "r²SCAN+rVV10 by independent particles, moved to HSE06's gap, without excitons, local fields, phonons or spin–orbit coupling", "program": "dft", "known_error": "In our test on PbTe, whose gap spin–orbit coupling nearly closes, this method falsely made it a solar cell of 28% efficiency."}, "notes": ["In a magnet one shift for all transitions is crude, and those within an ion's own shell, which colour many such crystals, are missing. Local fields would lower the index and the absorption most for light polarised perpendicular to its layers. In our tests on four layered semiconductors, that index less the one within the layers was 0.2 to 0.6 too high, so a large birefringence may be half the real one, and a small one many times too small or of the wrong sign. With Am, spin–orbit coupling could lower the edge by anything from almost nothing to about 1.2 eV, and no value from this spectrum is corrected for that. If p, d or f levels of Am form a band edge, spin–orbit coupling mixes them, which can brighten a weak or forbidden transition, though not one that parity forbids, and can shrink the spread between polarisations. r²SCAN+rVV10 misplaces the f levels of Am, so the transitions from or to them are unreliable.", "Spin–orbit coupling, which is left out, splits a partly filled f shell, and may change the gap and this spectrum markedly.", "The onsets share the error of HSE06's gap. We have no test on such magnets, and in our tests on four magnetic dioxides of actinides HSE06 missed the measured gap by 0.3 eV on average.", "The remaining notes are on the crystal's structure and ground state.", "Nearly all the compounds of Am from which the hull is built are copies of like elements' compounds, so a missing competing phase is likelier than usual.", "A partly filled 5f shell has several states in r²SCAN, and a calculation can end in one that is up to 0.1 eV per atom above the lowest, with another gap and another ranking of the magnetic orders. In our tests against measurement, r²SCAN bound trivalent americium too weakly, by about 0.8 eV for each Am atom, and tetravalent by 0.4. So it can make americium divalent where it really isn't.", "The ground state's moments on americium are the spins alone, without the orbital moments that spin–orbit coupling brings. In trivalent americium, the usual kind, the orbital moment cancels the spin, so americium may really have no moment.", "r²SCAN puts the filled 5f levels of americium too high and the empty ones too low, so the real gap may be much wider than r²SCAN's, as it was by 1.5 to 2 eV in our tests of three dioxides.", "The ground state's two gaps alone don't show whether spin–orbit coupling has inverted the bands.", "With spin–orbit coupling a gap in r²SCAN+rVV10 is usually too narrow, unless the bands are inverted, so it needn't be nearer the real one than the gap without.", "r²SCAN+rVV10 can choose the wrong magnetic order, or give one to a crystal that really has none."], "caution": "Some of these results are doubtful; see the notes after them.", "structure": {"cell": {"a": 6.896, "b": 12.66, "c": 6.839, "beta": 116.78}, "sites": [["Am", "4g", 0, 0.1554, 0], ["S", "4i", 0.1694, 0, 0.3441], ["S", "4i", 0.3322, 0, 0.1656], ["Cl", "8j", 0.217, 0.1922, 0.7562]], "relaxed_in": "r²SCAN+rVV10", "starting_structure": "a guess, made by putting other elements into another crystal's structure, with its cell estimated from like compounds, by learned potentials and a fit to DFT's volumes"}, "values": {"refractive_index_at_long_wavelengths": 3.0, "electronic_permittivity": 9.1, "refractive_index_at_589_nm": 1.58, "refractive_index_at_589_nm_by_polarisation": {"at 53° from a": 1.18, "along b": 1.49, "at 26° from c": 2.06}, "birefringence_at_long_wavelengths": 0.848, "birefringence_at_589_nm": 0.874, "abbe_number": null, "onset_of_direct_absorption_at_1_per_μm_eV": 0.74, "onset_above_band_gap_eV": 0.02, "onset_of_direct_absorption_at_10_per_μm_eV": 0.88, "direct_absorption_at_589_nm_per_μm": 17, "efficiency_of_an_ideal_solar_cell_0.5_μm_thick_by_direct_absorption_percent": 23.7}, "ground_state": {"method": "r²SCAN+rVV10", "program": "dft", "energy_above_hull_meV_per_atom": 124, "magnetic_order": "antiferromagnetic"}, "notes_on_the_results": {"notes": ["Spin–orbit coupling takes much of r²SCAN+rVV10's gap, so this spectrum, which lacks it, may be far from the real one.", "Every transition is moved up by 0.34 eV, which makes the least direct gap 0.74 eV, as in HSE06. That is also its band gap, to within 0.02 eV.", "The transition across r²SCAN+rVV10's least direct gap is weak: its Kane energy 2|p|²/m is 0.06 eV, as a mean over polarisations. No transition at that point up to 3.0 eV higher has a mean Kane energy of 1 eV.", "Some polarisation reaches 1 per μm at 0.74 eV, and at 0.88 eV all of them do, a spread of 0.14 eV. The first polarisation lies at 53° from a and the last at 25° from c, 89° apart.", "Up to 8 eV, the mean ε₂, smoothed by 0.1 eV, has 5 peaks, of which the lowest in energy and the most prominent are 9.6 at 1.0 eV, 11 at 1.4 eV, 1.5 at 3.5 eV and 2.8 at 4.2 eV.", "Light of 589 nm lies above the direct gap, so the index there is the real part of a complex one, which we haven't tested and which can change fast with the wavelength. The mean index rises by 0.2470 from 656 to 486 nm, for an Abbe number of 2.2, which doesn't count, since the crystal absorbs at or near those wavelengths.", "The mean indices, the absorption, its onsets and the efficiency are from n and k averaged over the three principal polarisations, whose permittivities are the eigenvalues of the complex tensor. The electronic permittivity is the mean of those eigenvalues in the static limit, and so needn't be the mean index squared. At 589 nm the three polarisations have indices of 1.18, 1.49 and 2.06, and coefficients 4πk/λ of 45, 4.0 and 2.2 per μm. The onsets that are given for single polarisations are for linear ones, which needn't be these. Where the polarisations differ much, a real film or powder can be far from their mean, depending on its grains' size and orientation. Strong transitions at lower photon energies push at least one polarisation's ε₁ near or below zero there. Local fields and those transitions' lifetimes would move and weaken that resonance, so the values at this wavelength are only rough.", "Sunlight (AM1.5G) offers 59.3 mA/cm² above the band gap of 0.73 eV, of which a film 500 nm thick on a mirror, with no reflection at its front, absorbs 57.7. With only the radiative loss of a perfect absorber with that gap, a film's efficiency would be 23.7%.", "Where absorption is strong near so narrow a direct gap, a small error in that gap changes the index greatly, even at long wavelengths. So the index, the permittivity and any birefringence may be far off."]}, "run_times": {"this_property": ["HSE06 single point with band energies (20 atoms, 18 k-points, bands at 8 k-points, spin-polarised): 12 min on 16 vCPUs (Intel Xeon).", "HSE06 single point with band energies (20 atoms, 18 k-points, bands at 8 k-points, spin-polarised): 5.3 min on 32 vCPUs (AMD EPYC).", "PBEsol+U single point, 2 runs (20 atoms, 9 k-points, spin-polarised): 20 to 34 s each on 4 vCPUs (Intel Xeon).", "PBEsol+U search for the lowest filling of the orbitals (20 atoms, 9 k-points, spin-polarised, light settings): 2.1 min on 4 vCPUs (Intel Xeon).", "r²SCAN+rVV10 single point with independent-particle optics, 2 runs (20 atoms, 81 k-points, spin-polarised): 84 s (1 k-point for the optics, 74 empty bands) and 32 min (144 empty bands, k·p interpolation between the k-points) on 16 vCPUs (Intel Xeon).", "Together these used 15 vCPU-hours."]}}